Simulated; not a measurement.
{"formula": "C4H8Cd3N6O10S2", "space_group": "P2_1/c", "property": "spin–orbit splittings at the band edges", "method": {"name": "r²SCAN with spin–orbit coupling", "program": "dft", "known_error": "In our tests on 11 semiconductors with no atom heavier than tellurium, r²SCAN's split-off energies were typically 5% under the measured ones (in Carrier and Wei, arXiv:cond-mat/0403409), while its gaps are usually too narrow, and its spin splittings have had only one test against measurement (Sakano et al., arXiv:1205.3005)."}, "notes": ["The bands, and so the gap, were made self-consistent with spin–orbit coupling, with no atom moved.", "The crystal has an inversion, which with time reversal keeps every level twofold, so no band's spins are split.", "Coordinates of k are in the reciprocal axes of the conventional cell.", "The remaining notes are on the crystal's structure and ground state.", "The gap in r²SCAN+rVV10 is typically 20 to 30% too narrow, by our tests."], "values": {"r²SCAN_gap_without_the_coupling_eV": 4.95, "r²SCAN_gap_with_the_coupling_eV": 4.95, "valence_top_at": "zone-boundary point k = (0.5, 0.5, −0.5)", "conduction_bottom_at": "Γ", "valence_spin_splitting_meV": 0, "valence_spin_splitting_coefficient_α_eV_Å": 0, "conduction_spin_splitting_meV": 0, "conduction_spin_splitting_coefficient_α_eV_Å": 0}, "structure": {"cell": {"a": 9.725, "b": 6.344, "c": 12.956, "beta": 110.2}, "sites": [["Cd", "2a", 0, 0, 0], ["Cd", "4e", 0.3541, 0.2513, 0.6986], ["C", "4e", 0.1705, 0.2023, 0.8523], ["C", "4e", 0.3892, 0.2475, 0.9587], ["O", "4e", 0.0791, 0.693, 0.9371], ["O", "4e", 0.1615, 0.5597, 0.6758], ["O", "4e", 0.2505, 0.5891, 0.1572], ["O", "4e", 0.284, 0.7315, 0.339], ["O", "4e", 0.4189, 0.6196, 0.7298], ["N", "4e", 0.1686, 0.1826, 0.953], ["N", "4e", 0.3058, 0.2435, 0.8519], ["N", "4e", 0.31, 0.2113, 0.0219], ["H", "4e", 0.0749, 0.1841, 0.7793], ["H", "4e", 0.1327, 0.6202, 1.0055], ["H", "4e", 0.1513, 0.7169, 0.9008], ["H", "4e", 0.5062, 0.2257, 0.4909], ["S", "4e", 0.2766, 0.7198, 0.7272]], "relaxed_in": "r²SCAN+rVV10", "starting_structure": "a measured one from the Crystallography Open Database"}, "ground_state": {"method": "r²SCAN+rVV10", "program": "dft", "energy_above_hull_meV_per_atom": 163, "magnetic_order": "none"}, "notes_on_the_results": {"notes": ["Without the coupling, neither edge is a threefold level that lies clear of the other bands, so no split-off energy is given."]}, "run_times": {"this_property": ["r²SCAN single point, 2 runs (66 atoms): 11 s (12 k-points) and 19 s (50 k-points) on 16 vCPUs (AMD EPYC).", "r²SCAN single point with band energies, 2 runs (66 atoms, 12 k-points): 22 s (bands at 25 k-points) and 33 s (bands at 45 k-points) on 16 vCPUs (AMD EPYC).", "r²SCAN+SOC single point with band energies (66 atoms, 12 k-points, with a search for the band edges over many further k-points): 51 s on 16 vCPUs (AMD EPYC).", "Together these used 36 vCPU-minutes."]}}